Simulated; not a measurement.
{"formula": "GaAlAs2", "space_group": "R3m", "property": "phonon spectrum", "method": {"name": "harmonic phonons by finite displacements in r²SCAN", "program": "The DFT code for the forces and phonopy 4.13 for the interpolation, with our own scripts for the force constants and sums", "known_error": "In our tests of r²SCAN on insulators without moments, the highest optical frequency at Γ, without any longitudinal shift, was typically 1.3% from the measured one (91 crystals) and the entropy at 298 K 1.2% (62), with nine in ten within about 6 and 4%, but one soft polar mode was 30% too low."}, "notes": ["The force constants are from frozen waves at 8 distinct wavevectors, on a superlattice that is at least 16 Å across.", "The LO–TO splitting is from Born charges and ε∞ found by perturbation theory with r²SCAN.", "The optical frequencies at Γ are without the shift of the longitudinal modes.", "The sums over the modes are given whether or not the crystal survives to each temperature, and leave out anharmonicity and thermal expansion.", "An instability between the calculated wavevectors could be missed, as could a weak one to a uniform strain.", "The Debye temperature is that of a Debye spectrum with the same mean frequency, and can lie far from the usual one, which rests on the sound waves.", "The dispersion's lines are in the reciprocal axes of the conventional cell, and run from Γ up to the wave that doubles the primitive cell. A point with * is interpolated, which is least sure for the lowest branches, and can make a real mode imaginary. At ζ = 0 the longitudinal modes have their shift for that direction.", "Wavevectors q are in the reciprocal axes of the conventional cell.", "The remaining notes are on the crystal's structure and ground state.", "The gap in r²SCAN is typically 20 to 30% too narrow, by our tests."], "structure": {"cell": {"a": 4.012, "c": 19.652}, "sites": [["Ga", "3a", 0, 0, 0], ["Al", "3a", 0, 0, 0.4995], ["As", "3a", 0, 0, 0.125], ["As", "3a", 0, 0, 0.6247]], "relaxed_in": "r²SCAN", "starting_structure": "a calculated one from the Materials Project"}, "values": {"has_imaginary_modes": false, "highest_frequency_cm-1": 385, "optical_frequencies_at_gamma_cm-1": [71, 71, 215, 246, 256, 256, 359, 359, 364], "highest_longitudinal_frequency_at_gamma_cm-1": 385, "frequencies_at_zone_boundary_cm-1": {"q = (0, 0, 3/2)": [53, 53, 64, 64, 127, 153, 254, 254, 272, 356, 356, 384], "q = (0, 1/2, 1)": [68, 68, 96, 97, 212, 220, 237, 246, 248, 345, 347, 377], "q = (1/2, 0, 1/2)": [80, 99, 107, 131, 185, 193, 233, 246, 257, 338, 340, 366]}, "dispersion_cm-1": {"(ζ, 0, 0)": {"ζ = 0": [0, 0, 0, 71, 71, 215, 246, 256, 266, 359, 364, 378], "ζ = 3/8*": [73, 86, 99, 125, 172, 203, 231, 246, 259, 343, 343, 369], "ζ = 3/4": [74, 78, 90, 116, 145, 174, 239, 247, 267, 341, 345, 381], "ζ = 9/8*": [47, 69, 77, 88, 108, 173, 253, 253, 265, 353, 359, 377], "ζ = 3/2": [68, 68, 96, 97, 212, 220, 237, 246, 248, 345, 347, 377]}, "(ζ, ζ, 0)": {"ζ = 0": [0, 0, 0, 71, 71, 215, 246, 256, 266, 359, 364, 378], "ζ = 1/6*": [62, 87, 109, 118, 141, 195, 231, 249, 262, 345, 351, 366], "ζ = 1/4": [82, 104, 126, 134, 172, 197, 223, 243, 260, 341, 345, 352], "ζ = 1/3*": [90, 103, 117, 143, 192, 195, 220, 240, 260, 339, 342, 351], "ζ = 1/2": [68, 68, 96, 97, 212, 220, 237, 246, 248, 345, 347, 377]}, "(0, 0, ζ)": {"ζ = 0": [0, 0, 0, 71, 71, 215, 256, 256, 256, 359, 359, 385], "ζ = 3/8*": [17, 17, 38, 71, 71, 208, 256, 256, 259, 359, 359, 385], "ζ = 3/4*": [32, 32, 70, 70, 74, 191, 255, 255, 266, 357, 357, 385], "ζ = 9/8*": [46, 46, 67, 67, 107, 170, 254, 254, 270, 356, 356, 384], "ζ = 3/2": [53, 53, 64, 64, 127, 153, 254, 254, 272, 356, 356, 384]}}, "density_of_states": {"bin_width_cm-1": 20, "percent_of_modes": [0, 0, 2, 7, 12, 9, 5, 2, 3, 8, 3, 6, 16, 3, 0, 0, 3, 16, 6, 0]}, "mean_frequency_cm-1": 211, "mean_frequency_by_element_cm-1": {"Ga": 174, "Al": 306, "As": 182}, "debye_temperature_of_the_mean_frequency_K": 405, "widest_gap_cm-1": 65, "branch_groups": [{"branches": 9, "range_cm-1": [0, 272], "kinetic_energy_percent": {"As": 60, "Ga": 33}}, {"branches": 3, "range_cm-1": [337, 385], "kinetic_energy_percent": {"Al": 80, "As": 20}}], "zero_point_energy_meV_per_atom": 39.2, "vibrational_free_energy_meV_per_atom": {"50 K": 39, "100 K": 36, "200 K": 20, "298 K": -6, "600 K": -126, "1000 K": -345}, "vibrational_entropy_J_per_K_mol_atoms": {"50 K": 2.8, "100 K": 9.2, "200 K": 20.8, "298 K": 29.4, "600 K": 45.9, "1000 K": 58.4}, "isochoric_heat_capacity_J_per_K_mol_atoms": {"50 K": 5.8, "100 K": 13.0, "200 K": 20.2, "298 K": 22.5, "600 K": 24.3, "1000 K": 24.7}, "isochoric_specific_heat_at_298_K_J_per_g_K": 0.366, "mean_on_site_force_constant_N_per_m": {"Ga": 150, "Al": 163, "As": 179}, "rms_displacement_along_one_axis_at_298_K_Å": {"Ga": 0.091, "Al": 0.09, "As": 0.084}, "rms_displacement_along_one_axis_at_0_K_Å": {"Ga": 0.043, "Al": 0.051, "As": 0.04}, "rms_displacement_by_axis_at_298_K_Å": {"Ga": {"c": 0.092, "perpendicular to c": 0.091}, "Al": {"c": 0.09, "perpendicular to c": 0.09}, "As": {"c": 0.084, "perpendicular to c": 0.084}}}, "ground_state": {"method": "r²SCAN", "program": "dft", "energy_above_hull_meV_per_atom": 3, "magnetic_order": "none"}, "notes_on_the_results": {"notes": ["The zone's boundary is listed only where a wave doubles the cell. The softest mode there has 50% of its kinetic energy on Ga and 49% on As, and moves the atoms mostly perpendicular to c."]}, "run_times": {"this_property": ["r²SCAN single point, 29 runs: from 9 s (4 atoms, 256 k-points) to 28 s (8 atoms, 128 k-points) on 4 vCPUs, summing to 11 min.", "r²SCAN single point, 28 runs (16 atoms, 64 k-points): 11 to 18 s each on 16 vCPUs (AMD EPYC), summing to 6.4 min.", "r²SCAN DFPT permittivity and Born charges with their ground state (4 atoms, 256 k-points, 864-point k-mesh for the density and further k-points of its own for the field's response): 1.7 min on 4 vCPUs (Intel Xeon Platinum 8259CL).", "phonopy, phonon spectrum and thermal properties from given force constants (4 atoms): 2 s on 4 vCPUs (AMD EPYC).", "phonopy, phonon density of states from given force constants (4 atoms): 2 s on 4 vCPUs (AMD EPYC).", "phonopy, phonon dispersion from given force constants (4 atoms): 2 s on 4 vCPUs (AMD EPYC).", "Together these used 2.5 vCPU-hours."]}}